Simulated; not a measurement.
{"formula": "PdAgAu6", "space_group": "Amm2", "property": "relaxed structure and formation energy", "method": {"name": "r²SCAN", "program": "dft", "known_error": "On alloys and other crystals with few anions or none in our tests, it missed measured formation enthalpies by 0.05 eV per atom and volumes by 1.5% on average. Its competing phases and elements may have used any of our builds. Put on one zero, their energies agreed within 0.13 meV per atom in nine of ten, but about one magnetic run in fifty ended in another state."}, "notes": ["A learned potential took the relaxation's first steps, and DFT finished it. No distortion of lower symmetry was looked for, except any that an order of spins or orbitals brings, so the crystal may be unstable against one.", "The values with spin–orbit coupling rest on a further run, with no atom moved. All the others leave it out.", "The hull is built from a list of measured and predicted phases of these elements, in the same method. Most of those were relaxed by a learned potential and then loosely by DFT, which in a few left the potential's cell as it was.", "In our tests the cohesive energies of 22 transition metals missed by 0.4 eV per atom on average, and a compound carries its elements' errors in proportion.", "The states at the Fermi level are averaged over about 0.1 eV.", "A label such as Au1 counts that element's sites, in the structure's order.", "The formation energy is relative to fcc Pd (ferromagnetic in r²SCAN, unlike the real metal; the moments lower that metal by about 10 meV per Pd atom), fcc Ag and fcc Au."], "values": {"formation_energy_eV_per_atom": -0.067, "energy_above_hull_meV_per_atom": 11, "cohesive_energy_eV_per_atom": 3.51, "band_gap_eV": 0.0, "states_at_fermi_level_per_eV_per_atom": 0.31, "unenhanced_sommerfeld_coefficient_mJ_per_K2_per_mol_of_atoms": 0.73, "density_g_per_cm3": 16.89, "volume_Å3_per_atom": 17.16, "magnetic_order": "none", "formation_energy_with_spin_orbit_eV_per_atom": -0.068, "band_gap_with_spin_orbit_eV": 0.0, "states_at_fermi_level_with_spin_orbit_per_eV_per_atom": 0.32, "dimensions_of_bonding": 3, "is_polar": false, "nearest_neighbours_Å": {"Au–Au": 2.84, "Ag–Au": 2.87, "Pd–Au": 2.87}, "neighbours": {"Pd": "12 Au at 2.87 to 2.91 Å [anticuboctahedron]", "Ag": "12 Au at 2.87 to 2.92 Å [anticuboctahedron]", "Au1": "2 Pd at 2.87 Å, 8 Au (4 at 2.88 and 4 at 2.93 Å) and 2 Ag at 2.91 Å [anticuboctahedron]", "Au2": "8 Au (2 at 2.85, 2 at 2.91 and 4 at 2.93 Å), 2 Ag at 2.87 Å and 2 Pd at 2.90 Å [anticuboctahedron]", "Au3": "8 Au at 2.87 to 2.93 Å, 2 Pd at 2.88 Å and 2 Ag at 2.92 Å [anticuboctahedron]", "Au4": "8 Au at 2.84 to 2.93 Å, 2 Ag at 2.88 Å and 2 Pd at 2.91 Å [anticuboctahedron]"}, "lowest_mixture_of_other_formulas": [{"formula": "AgAu3", "space_group": "Pm-3m", "share_of_atoms": 0.5, "formation_energy_eV_per_atom": -0.06, "structure_is_from": "the Materials Project"}, {"formula": "PdAu3", "space_group": "P4/mmm", "share_of_atoms": 0.5, "formation_energy_eV_per_atom": -0.094, "structure_is_by_analogy": true}], "energy_above_that_mixture_meV_per_atom": 9}, "structure": {"cell": {"a": 4.8, "b": 5.734, "c": 9.975}, "sites": [["Pd", "2a", 0, 0, 0], ["Ag", "2b", 0.5, 0, 0.3349], ["Au", "2a", 0, 0, 0.5001], ["Au", "2b", 0.5, 0, 0.8367], ["Au", "4d", 0, 0.2499, 0.7501], ["Au", "4e", 0.5, 0.2476, 0.0841]], "relaxed_in": "r²SCAN", "before_relaxation": {"source": "a calculated one from the Alexandria database", "space_group": "Amm2", "cell": {"a": 4.857, "b": 5.889, "c": 9.908}, "sites": [["Pd", "2a", 0, 0, 0], ["Ag", "2b", 0.5, 0, 0.3297], ["Au", "2a", 0, 0, 0.5], ["Au", "2b", 0.5, 0, 0.8308], ["Au", "4d", 0, 0.2499, 0.7498], ["Au", "4e", 0.5, 0.2473, 0.0789]]}}, "notes_on_the_results": {"notes": ["The crystal's structure is within 0.1 Å of space group P-6m2.", "The crystal lies 11 meV per atom above another structure of this formula, one from Alexandria in space group P4/mmm. That structure has a formation energy of −0.078 eV per atom and 17.1 Å³ per atom, and is listed with 8 atoms in its primitive cell. On its own mesh of k-points, that structure's gap is zero in r²SCAN.", "No lower state came from starting with parallel or opposed spins."]}, "run_times": {"relaxation_and_ground_state": ["The learned potential PET-MAD, first guess at the structure, which DFT may not use (8 atoms): 11 s on 4 vCPUs (Intel Xeon).", "r²SCAN single point, 8 runs (8 atoms): from 12 s (240 k-points, light settings) to 25 s (252 k-points, spin-polarised, light settings) on 4 vCPUs (AMD EPYC), summing to 2.3 min.", "r²SCAN single point, 5 runs (16 atoms, spin-polarised, light settings): from 17 s (144 k-points) to 29 s (126 k-points) on 16 vCPUs, summing to 1.8 min.", "r²SCAN relaxation, 2 runs (8 atoms): 15 s (256 k-points, 8 steps) and 24 s (720 k-points, 6 steps) on 16 vCPUs (AMD EPYC).", "r²SCAN single point with band energies (8 atoms, 336 k-points, bands at 266 k-points): 21 s on 16 vCPUs (AMD EPYC).", "r²SCAN single point with density of states (8 atoms, 150 k-points, 1,200-point k-mesh for the density of states): 28 s on 4 vCPUs (AMD EPYC).", "r²SCAN+SOC single point with density of states (8 atoms, 150 k-points, 1,200-point k-mesh for the density of states): 87 s on 16 vCPUs (Intel Xeon).", "Together these used 80 vCPU-minutes."]}}